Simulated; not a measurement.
{"material": "amorphous SiO₂/largely crystalline HfO₂ with an oxide layer of 50% Bi and 50% Ge", "family": "dipole layers between amorphous silica and largely crystalline hafnia", "design": {"dopant": "Ge", "codopant": "Bi", "share": 50}, "added_cations_1e14_per_cm2": {"Bi": 3.63, "Ge": 3.63}, "method": "Learned potentials made this structure. NEP89 quenched the two films, and PET-MAD relaxed them, and then, with every mass set to 25 u, melted the middle of the stack at 5000 K, held it at 3200 K for 4.5 ps, cooled it to 1400 K in 9 ps and then to 100 K, and relaxed it. r²SCAN at 500 eV (PAW, Γ point, dipole correction) then relaxed it for up to 12 steps, towards 0.12 eV/Å. Atoms tagged 0 stayed where the potentials put them, and those tagged 2 moved as one body. The undoped stacks' and crystalline oxides' values were calculated beforehand in the DFT code, with the same PAW files. A threshold shift is the vacuum step of a blank, which is the same stack with a layer of HfO₂, less this stack's.", "check_against_measurements": "This method missed its check: for six elements, differences between mean shifts were 0.32 V off, where 0.25 was allowed and predicting no change gives 0.44. That supports a large change's direction, and not its size. The other quantities are unchecked. No measured shift was compared for Bi. No measured shift was compared for Ge.", "limits": "There is no silicon channel, gate metal or fixed charge, and the layer was put at the interface by hand. The potentials have no explicit long-range electrostatics. PET-MAD's energies favour large dipoles more than r²SCAN's do, so it probably exaggerates differences between layers. The slab's free faces can set its gap. The melt's height is fixed by an assumed volume for each oxide, which the added thickness mostly repeats.", "note": "This is one small glass. Its step scatters from glass to glass by 0.6 to 1.2 V, depending on the layer, so only the mean of many is a prediction. A state's shares are as the DFT code divides it among the atoms, and another division would give other shares.", "zero_of_the_shifts": "The blank only adds HfO₂ to HfO₂, which should shift nothing, yet its vacuum step lies 0.26 ± 0.05 V from that of the stack with no layer, for an unknown cause. So the zero of these shifts is unsure by about that much, and those from the blank were mostly more negative than the measured ones.", "threshold_shift_of_all_cells_V": {"mean": -0.493, "standard_error": 0.067, "cells": 128, "mean_from_the_stack_with_no_layer": -0.228}, "r2SCAN": {"vacuum_step_hafnia_less_silica_eV": -1.365, "slab_gap_eV": 3.471, "highest_filled_state_shares": {"Si": 0.01, "O": 0.95, "Hf": 0.02, "Bi": 0.01, "Ge": 0.01}, "lowest_empty_state_shares": {"Si": 0.02, "O": 0.44, "Hf": 0.03, "Bi": 0.49, "Ge": 0.01}, "threshold_shift_V": -0.548, "largest_force_left_eV_per_angstrom": 0.076, "dopants": {"Bi": {"effective_coordination_number": 3.47, "oxygen_bond_angstrom": 2.184, "share_of_its_oxygens_on_Si": 0.36, "share_of_its_oxygens_on_Hf": 0.43}, "Ge": {"effective_coordination_number": 3.96, "oxygen_bond_angstrom": 1.755, "share_of_its_oxygens_on_Si": 0.27, "share_of_its_oxygens_on_Hf": 0.4}}, "Si_O_Si_bridges": 43, "oxygens_on_one_Si": 10, "O_O_bonds": 0}, "structure_from_the_learned_potentials": {"cell_angstrom": [10.5, 10.5, 29.0], "elements": "Si Si O O O O Si Si O Si Si Si O O Si O O O O O Si Si Si O Si Si O O Si Si O Si O O O O O Si Si O O O O O O O O O O O Si O Si O O O Si O O O Si O O O O O O O O Si Si O O O O O O O O Hf Hf O Hf Hf O O Hf O O Hf Hf O O O Hf O O O O O O O Hf O O Hf Hf Hf Hf O O Hf Hf O O O Hf Hf O O O O O O Hf O O Hf Hf O O O O Hf O O Hf O O O Hf O Hf O O O Bi O O O Bi O O Ge O Ge Ge O O O O O Ge O Bi Bi", "tags": "0101000101110111110101010110000011101111000110111011010110100001100110101222221122222221122112121212111111122221122122211121221212122111112211111111111111111111111111", "positions_angstrom": [[0.085, 1.847, 6.112], [0.933, 7.906, 9.048], [5.733, 1.923, 8.774], [2.632, 3.444, 12.283], [9.48, 2.924, 5.481], [9.494, 8.159, 6.052], [8.336, 3.964, 6.107], [10.04, 9.036, 11.269], [6.788, 7.422, 5.822], [3.538, 2.704, 11.175], [6.261, 2.439, 10.288], [3.572, 0.098, 12.46], [6.843, 3.628, 5.533], [4.769, 6.828, 12.224], [4.852, 8.185, 11.295], [0.696, 4.532, 14.002], [6.239, 8.997, 11.809], [9.426, 10.494, 10.825], [8.656, 5.58, 6.003], [8.946, 7.98, 10.703], [0.212, 9.227, 6.403], [10.311, 5.196, 10.234], [4.4, 2.756, 8.379], [8.933, 5.442, 11.016], [8.275, 7.118, 6.484], [7.776, 7.86, 9.585], [0.907, 8.645, 10.492], [4.267, 8.167, 5.04], [3.259, 9.254, 5.791], [3.869, 7.798, 8.159], [1.657, 8.867, 5.679], [5.261, 3.991, 5.794], [7.081, 3.834, 10.078], [6.83, 6.642, 10.186], [9.167, 2.167, 15.626], [4.216, 2.88, 5.169], [5.068, 0.45, 13.084], [1.277, 4.676, 15.528], [6.462, 10.091, 13.06], [3.459, 3.237, 9.623], [1.594, 2.156, 5.563], [10.28, 0.24, 5.916], [2.362, 7.375, 8.587], [4.644, 8.006, 9.646], [3.2, 1.12, 11.249], [8.092, 7.309, 8.104], [8.461, 1.446, 8.967], [3.632, 9.121, 11.807], [5.145, 2.832, 11.41], [3.715, 9.208, 7.361], [7.362, 5.239, 10.869], [7.406, 9.452, 9.355], [5.203, 6.975, 5.72], [6.809, 5.015, 12.352], [8.313, 3.641, 7.688], [6.431, 9.532, 18.304], [8.062, 0.298, 10.003], [0.012, 2.103, 7.713], [0.144, 6.446, 9.215], [4.516, 6.73, 7.159], [3.172, 1.799, 5.84], [5.078, 5.465, 5.094], [3.427, 1.845, 7.451], [0.886, 4.995, 11.412], [10.102, 3.741, 9.56], [3.462, 0.288, 5.283], [4.916, 3.97, 7.406], [0.493, 2.666, 19.36], [6.982, 1.124, 10.897], [9.313, 2.744, 8.582], [1.05, 3.834, 12.56], [0.502, 9.185, 8.021], [2.862, 9.509, 20.233], [4.277, 4.268, 22.147], [1.8, 2.513, 23.904], [4.609, 6.018, 23.958], [9.859, 2.511, 23.959], [1.8, 6.015, 23.905], [2.505, 0.245, 13.65], [9.452, 9.715, 18.259], [3.166, 9.515, 22.432], [7.049, 9.516, 23.903], [5.754, 7.764, 23.533], [0.502, 4.26, 23.534], [4.276, 0.766, 22.148], [1.749, 7.766, 21.946], [0.502, 7.762, 23.533], [8.659, 4.206, 18.187], [0.162, 8.021, 17.921], [0.505, 0.761, 23.534], [8.417, 9.514, 22.431], [8.333, 0.988, 18.187], [6.095, 2.804, 19.224], [9.529, 0.762, 22.146], [9.81, 2.497, 17.537], [6.999, 7.761, 21.946], [6.49, 1.332, 15.889], [1.8, 9.513, 23.904], [8.2, 6.089, 20.371], [7.051, 6.017, 23.906], [3.127, 4.286, 18.6], [5.046, 0.678, 19.577], [4.166, 6.098, 18.701], [5.844, 5.481, 19.495], [4.55, 2.896, 16.766], [6.996, 7.595, 19.656], [7.398, 4.248, 19.857], [3.165, 6.017, 22.432], [5.752, 0.764, 23.534], [4.608, 9.514, 23.958], [7.047, 2.513, 23.903], [4.2, 2.464, 18.676], [4.292, 9.581, 18.672], [9.86, 6.012, 23.956], [1.749, 4.264, 21.948], [0.314, 9.598, 19.901], [8.416, 2.511, 22.432], [8.416, 6.012, 22.431], [4.606, 2.518, 23.96], [2.905, 6.146, 20.347], [8.145, 9.417, 20.095], [1.488, 6.257, 15.914], [9.527, 4.26, 22.148], [8.266, 2.455, 20.399], [3.166, 2.516, 22.431], [6.999, 0.764, 21.947], [8.523, 9.223, 16.403], [5.751, 4.266, 23.535], [1.511, 0.8, 19.722], [6.996, 4.266, 21.948], [4.454, 9.795, 16.59], [1.749, 0.766, 21.947], [9.527, 7.763, 22.144], [6.562, 9.996, 16.303], [2.703, 7.748, 18.147], [0.488, 5.968, 19.704], [7.044, 0.892, 19.744], [5.006, 4.565, 14.228], [4.278, 7.766, 22.145], [9.859, 9.512, 23.958], [1.359, 7.757, 19.855], [4.998, 7.849, 19.457], [1.557, 4.334, 19.88], [6.519, 9.22, 14.444], [4.46, 5.881, 16.754], [6.887, 4.336, 16.276], [8.594, 7.708, 14.676], [2.887, 2.439, 20.339], [2.925, 0.798, 18.253], [6.756, 6.678, 14.571], [2.742, 0.394, 15.791], [7.825, 0.502, 13.223], [9.199, 6.049, 15.848], [5.746, 5.923, 13.394], [2.722, 4.01, 15.356], [8.04, 5.446, 16.99], [4.344, 4.395, 15.87], [1.646, 9.098, 15.758], [0.31, 0.636, 17.802], [10.201, 9.158, 12.851], [0.525, 3.849, 16.699], [0.083, 2.53, 12.425], [1.486, 7.734, 16.79], [7.51, 6.88, 17.86], [9.973, 0.794, 13.576], [7.316, 2.855, 14.792]]}, "structure_after_r2SCAN": {"cell_angstrom": [10.5, 10.5, 29.0], "elements": "Si Si O O O O Si Si O Si Si Si O O Si O O O O O Si Si Si O Si Si O O Si Si O Si O O O O O Si Si O O O O O O O O O O O Si O Si O O O Si O O O Si O O O O O O O O Si Si O O O O O O O O Hf Hf O Hf Hf O O Hf O O Hf Hf O O O Hf O O O O O O O Hf O O Hf Hf Hf Hf O O Hf Hf O O O Hf Hf O O O O O O Hf O O Hf Hf O O O O Hf O O Hf O O O Hf O Hf O O O Bi O O O Bi O O Ge O Ge Ge O O O O O Ge O Bi Bi", "tags": "0101000101110111110101010110000011101111000110111011010110100001100110101222221122222221122112121212111111122221122122211121221212122111112211111111111111111111111111", "positions_angstrom": [[0.085, 1.847, 6.112], [0.93, 7.906, 9.039], [5.733, 1.923, 8.774], [2.543, 3.32, 12.242], [9.48, 2.924, 5.481], [9.494, 8.159, 6.052], [8.336, 3.964, 6.107], [10.02, 8.973, 11.281], [6.788, 7.422, 5.822], [3.499, 2.659, 11.13], [6.237, 2.417, 10.298], [3.492, 0.036, 12.309], [6.843, 3.628, 5.533], [4.669, 6.73, 12.12], [4.795, 8.105, 11.239], [0.447, 4.366, 13.875], [6.175, 8.908, 11.74], [9.402, 10.452, 10.872], [8.656, 5.58, 6.003], [8.919, 7.936, 10.712], [0.212, 9.227, 6.403], [10.306, 5.199, 10.213], [4.4, 2.756, 8.379], [8.935, 5.409, 11.024], [8.275, 7.118, 6.484], [7.761, 7.836, 9.586], [0.886, 8.631, 10.489], [4.267, 8.167, 5.04], [3.259, 9.254, 5.791], [3.869, 7.798, 8.159], [1.657, 8.867, 5.679], [5.261, 3.991, 5.794], [7.071, 3.805, 10.134], [6.828, 6.602, 10.176], [8.948, 2.042, 15.423], [4.216, 2.88, 5.169], [4.971, 0.392, 12.959], [1.002, 4.539, 15.4], [6.344, 10.009, 12.976], [3.463, 3.267, 9.609], [1.594, 2.156, 5.563], [10.28, 0.24, 5.916], [2.362, 7.375, 8.587], [4.674, 7.966, 9.597], [3.194, 1.066, 11.088], [8.092, 7.309, 8.104], [8.485, 1.438, 8.99], [3.563, 9.044, 11.704], [5.105, 2.79, 11.415], [3.715, 9.208, 7.361], [7.36, 5.223, 10.896], [7.422, 9.438, 9.356], [5.203, 6.975, 5.72], [6.826, 5.063, 12.402], [8.313, 3.641, 7.688], [6.1, 9.364, 18.136], [8.064, 0.285, 10.006], [0.012, 2.103, 7.713], [0.13, 6.452, 9.203], [4.516, 6.73, 7.159], [3.172, 1.799, 5.84], [5.078, 5.465, 5.094], [3.427, 1.845, 7.451], [0.891, 4.956, 11.37], [10.104, 3.752, 9.533], [3.462, 0.288, 5.283], [4.916, 3.97, 7.406], [0.154, 2.522, 19.175], [6.965, 1.098, 10.887], [9.313, 2.744, 8.582], [0.952, 3.725, 12.453], [0.502, 9.185, 8.021], [2.538, 9.356, 20.0], [3.919, 4.111, 21.908], [1.443, 2.356, 23.666], [4.252, 5.861, 23.72], [9.502, 2.353, 23.72], [1.443, 5.858, 23.666], [2.375, 0.205, 13.448], [9.158, 9.562, 18.078], [2.809, 9.358, 22.193], [6.692, 9.359, 23.664], [5.397, 7.607, 23.294], [0.145, 4.103, 23.295], [3.919, 0.609, 21.909], [1.392, 7.608, 21.707], [0.144, 7.604, 23.294], [8.291, 4.046, 17.936], [-0.105, 7.912, 17.681], [0.148, 0.604, 23.295], [8.06, 9.356, 22.192], [7.958, 0.797, 17.908], [5.76, 2.636, 19.01], [9.172, 0.605, 21.908], [9.473, 2.367, 17.358], [6.642, 7.604, 21.707], [6.227, 1.232, 15.627], [1.443, 9.356, 23.666], [7.864, 5.927, 20.137], [6.693, 5.859, 23.667], [2.82, 4.124, 18.379], [4.71, 0.514, 19.364], [3.847, 5.942, 18.471], [5.505, 5.319, 19.281], [4.266, 2.694, 16.557], [6.656, 7.444, 19.427], [7.061, 4.094, 19.62], [2.808, 5.86, 22.193], [5.394, 0.607, 23.295], [4.251, 9.357, 23.719], [6.69, 2.356, 23.664], [3.872, 2.302, 18.464], [3.972, 9.416, 18.444], [9.502, 5.854, 23.717], [1.392, 4.107, 21.71], [-0.003, 9.436, 19.707], [8.058, 2.354, 22.194], [8.059, 5.855, 22.192], [4.249, 2.36, 23.721], [2.565, 5.992, 20.105], [7.836, 9.27, 19.881], [1.222, 6.133, 15.72], [9.169, 4.103, 21.909], [7.94, 2.294, 20.148], [2.809, 2.359, 22.192], [6.642, 0.606, 21.708], [8.236, 9.042, 16.245], [5.394, 4.108, 23.296], [1.178, 0.651, 19.503], [6.639, 4.108, 21.71], [4.203, 9.732, 16.378], [1.392, 0.609, 21.708], [9.17, 7.606, 21.905], [6.324, 9.93, 16.167], [2.43, 7.621, 17.902], [0.164, 5.828, 19.444], [6.701, 0.736, 19.52], [4.715, 4.432, 14.003], [3.92, 7.609, 21.906], [9.502, 9.354, 23.719], [1.05, 7.605, 19.615], [4.664, 7.689, 19.247], [1.227, 4.192, 19.63], [6.303, 9.115, 14.336], [4.192, 5.69, 16.544], [6.581, 4.16, 15.986], [8.289, 7.59, 14.53], [2.55, 2.283, 20.108], [2.598, 0.645, 18.029], [6.406, 6.61, 14.631], [2.505, 0.329, 15.594], [7.728, 0.364, 13.18], [8.91, 5.907, 15.666], [5.558, 5.825, 13.35], [2.435, 3.837, 15.242], [7.682, 5.303, 16.73], [4.091, 4.204, 15.659], [1.413, 9.014, 15.545], [-0.024, 0.508, 17.638], [10.158, 9.06, 12.86], [0.236, 3.738, 16.585], [0.006, 2.42, 12.226], [1.217, 7.635, 16.546], [7.145, 6.712, 17.634], [9.903, 0.724, 13.45], [7.116, 2.695, 14.511]]}, "run_times": ["melt and quench of 2 cells with the learned potential PET-MAD, 64 runs (166 atoms): 2,166 to 7,622 s each on 4 vCPUs (AMD EPYC, Intel Xeon).", "r²SCAN relaxation, 128 runs (166 atoms): 136 to 1,329 s each on 16 vCPUs (AMD EPYC, Intel Xeon).", "HSE06 single point, 4 runs (166 atoms): 404 to 640 s each on 16 vCPUs (AMD EPYC, Intel Xeon)."]}